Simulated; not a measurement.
{"formula": "C10H12N4O4", "space_group": "P2_1", "property": "electric field gradients and quadrupole couplings", "method": {"name": "r²SCAN+rVV10", "program": "dft", "known_error": "In our tests on 74 crystals, 83 quadrupole couplings of various elements lay typically 10% from the measured ones, and within 25% four times in five, though small ones can be far off."}, "notes": ["The gradients are for atoms at rest. Vzz is the tensor's principal value of largest size. A coupling is the size of eQVzz/h, for the isotope's tabulated quadrupole moment Q (Stone, IAEA, INDC(NDS)-0833, 2021). A site's number counts its element's sites in the structure's order.", "Our tests had no ²H, and no ¹⁴N in a molecule. Where water or a CH₃, NH₃ or NH₄ group turns, a measured coupling is an average, and can be far smaller.", "The remaining notes are on the crystal's structure and ground state.", "In a crystal of molecules, the gap in r²SCAN+rVV10 was typically 35 to 45% narrower than by G₀W₀ in our tests."], "caution": "Some of these results are doubtful; see the notes after them.", "structure": {"cell": {"a": 4.883, "b": 9.269, "c": 11.198, "beta": 92.27}, "sites": [["C", "2a", 0.0145, 0, 0.3144], ["C", "2a", 0.0174, 0.6462, 0.0508], ["C", "2a", 0.1179, 0.5906, 0.5902], ["C", "2a", 0.2144, 0.4775, 0.7795], ["C", "2a", 0.2535, 0.8307, 0.693], ["C", "2a", 0.2974, 0.6816, 0.2102], ["C", "2a", 0.3336, 0.6783, 0.6629], ["C", "2a", 0.3677, 0.8328, 0.0338], ["C", "2a", 0.4036, 0.264, 0.6634], ["C", "2a", 0.433, 0.7929, 0.1542], ["H", "2a", 0.0308, 0.1634, 0.4543], ["H", "2a", 0.0313, 0.4295, 0.2203], ["H", "2a", 0.1027, 0.9008, 0.3513], ["H", "2a", 0.0801, 0.7724, 0.9017], ["H", "2a", 0.156, 0.0943, 0.9952], ["H", "2a", 0.1451, 0.4698, 0.8707], ["H", "2a", 0.1749, 0.0611, 0.2725], ["H", "2a", 0.2263, 0.8925, 0.6098], ["H", "2a", 0.2973, 0.5544, 0.4383], ["H", "2a", 0.2847, 0.2859, 0.5823], ["H", "2a", 0.4182, 0.88, 0.7483], ["H", "2a", 0.4753, 0.1822, 0.385], ["O", "2a", 0.0047, 0.8287, 0.7558], ["O", "2a", 0.2348, 0.4968, 0.5067], ["O", "2a", 0.385, 0.5994, 0.7737], ["O", "2a", 0.4775, 0.9244, 0.972], ["N", "2a", 0.0857, 0.6056, 0.1598], ["N", "2a", 0.1431, 0.7515, 0.9901], ["N", "2a", 0.3765, 0.345, 0.7628], ["N", "2a", 0.4036, 0.6642, 0.3239]], "relaxed_in": "r²SCAN+rVV10", "starting_structure": "a measured one from the Crystallography Open Database"}, "values": {"sites": {"C1": {"Vzz_1e21_V_per_m2": -1.18, "asymmetry": 0.97}, "C2": {"Vzz_1e21_V_per_m2": -3.03, "asymmetry": 0.8}, "C3": {"Vzz_1e21_V_per_m2": 2.84, "asymmetry": 0.28}, "C4": {"Vzz_1e21_V_per_m2": -3.97, "asymmetry": 0.7}, "C5": {"Vzz_1e21_V_per_m2": 3.82, "asymmetry": 0.24}, "C6": {"Vzz_1e21_V_per_m2": 1.57, "asymmetry": 0.79}, "C7": {"Vzz_1e21_V_per_m2": 4.28, "asymmetry": 0.1}, "C8": {"Vzz_1e21_V_per_m2": 2.48, "asymmetry": 1.0}, "C9": {"Vzz_1e21_V_per_m2": -2.87, "asymmetry": 0.39}, "C10": {"Vzz_1e21_V_per_m2": 1.86, "asymmetry": 0.95}, "H1": {"Vzz_1e21_V_per_m2": 2.69, "asymmetry": 0.05, "isotope": "2H", "quadrupole_coupling_size_MHz": 0.186, "highest_NQR_line_MHz": 0.141}, "H2": {"Vzz_1e21_V_per_m2": 3.01, "asymmetry": 0.15, "isotope": "2H", "quadrupole_coupling_size_MHz": 0.208, "highest_NQR_line_MHz": 0.164}, "H3": {"Vzz_1e21_V_per_m2": 2.79, "asymmetry": 0.01, "isotope": "2H", "quadrupole_coupling_size_MHz": 0.193, "highest_NQR_line_MHz": 0.145}, "H4": {"Vzz_1e21_V_per_m2": 2.33, "asymmetry": 0.2, "isotope": "2H", "quadrupole_coupling_size_MHz": 0.161, "highest_NQR_line_MHz": 0.128}, "H5": {"Vzz_1e21_V_per_m2": 2.67, "asymmetry": 0.07, "isotope": "2H", "quadrupole_coupling_size_MHz": 0.184, "highest_NQR_line_MHz": 0.141}, "H6": {"Vzz_1e21_V_per_m2": 2.64, "asymmetry": 0.07, "isotope": "2H", "quadrupole_coupling_size_MHz": 0.182, "highest_NQR_line_MHz": 0.14}, "H7": {"Vzz_1e21_V_per_m2": 2.68, "asymmetry": 0.05, "isotope": "2H", "quadrupole_coupling_size_MHz": 0.185, "highest_NQR_line_MHz": 0.141}, "H8": {"Vzz_1e21_V_per_m2": 2.62, "asymmetry": 0.06, "isotope": "2H", "quadrupole_coupling_size_MHz": 0.181, "highest_NQR_line_MHz": 0.139}, "H9": {"Vzz_1e21_V_per_m2": 2.88, "asymmetry": 0.17, "isotope": "2H", "quadrupole_coupling_size_MHz": 0.199, "highest_NQR_line_MHz": 0.158}, "H10": {"Vzz_1e21_V_per_m2": 2.82, "asymmetry": 0.11, "isotope": "2H", "quadrupole_coupling_size_MHz": 0.195, "highest_NQR_line_MHz": 0.152}, "H11": {"Vzz_1e21_V_per_m2": 2.61, "asymmetry": 0.06, "isotope": "2H", "quadrupole_coupling_size_MHz": 0.18, "highest_NQR_line_MHz": 0.138}, "H12": {"Vzz_1e21_V_per_m2": 2.66, "asymmetry": 0.07, "isotope": "2H", "quadrupole_coupling_size_MHz": 0.184, "highest_NQR_line_MHz": 0.141}, "O1": {"Vzz_1e21_V_per_m2": -15.2, "asymmetry": 0.98, "isotope": "17O", "quadrupole_coupling_size_MHz": 9.41, "highest_NQR_line_MHz": 2.5}, "O2": {"Vzz_1e21_V_per_m2": 16.1, "asymmetry": 0.93, "isotope": "17O", "quadrupole_coupling_size_MHz": 9.94, "highest_NQR_line_MHz": 2.66}, "O3": {"Vzz_1e21_V_per_m2": 18.4, "asymmetry": 0.93, "isotope": "17O", "quadrupole_coupling_size_MHz": 11.4, "highest_NQR_line_MHz": 3.04}, "O4": {"Vzz_1e21_V_per_m2": -14.3, "asymmetry": 0.37, "isotope": "17O", "quadrupole_coupling_size_MHz": 8.88, "highest_NQR_line_MHz": 2.6}, "N1": {"Vzz_1e21_V_per_m2": -6.79, "asymmetry": 0.29, "Vzz_axis": "at 56° to its shortest bond (to C)", "isotope": "14N", "quadrupole_coupling_size_MHz": 3.36, "highest_NQR_line_MHz": 2.76}, "N2": {"Vzz_1e21_V_per_m2": -3.78, "asymmetry": 0.86, "Vzz_axis": "at 89° to the line to its nearest atom, an H", "isotope": "14N", "quadrupole_coupling_size_MHz": 1.87, "highest_NQR_line_MHz": 1.8}, "N3": {"Vzz_1e21_V_per_m2": -5.44, "asymmetry": 0.13, "Vzz_axis": "at 86° to its shortest bond (to C)", "isotope": "14N", "quadrupole_coupling_size_MHz": 2.69, "highest_NQR_line_MHz": 2.11}, "N4": {"Vzz_1e21_V_per_m2": -6.55, "asymmetry": 0.31, "Vzz_axis": "at 52° to its shortest bond (to C)", "isotope": "14N", "quadrupole_coupling_size_MHz": 3.24, "highest_NQR_line_MHz": 2.68}}}, "ground_state": {"method": "r²SCAN+rVV10", "program": "dft", "energy_above_hull_meV_per_atom": 222, "magnetic_order": "none"}, "notes_on_the_results": {"notes": ["By Löwdin's projections, N1's p orbital along the axis of Vzz holds 1.55 electrons, and the two across it 1.19 each on average; N3's p orbital along the axis of Vzz holds 1.48 electrons, and the two across it 1.20 each on average; N4's p orbital along the axis of Vzz holds 1.52 electrons, and the two across it 1.20 each on average. These counts move charge from anions to cations, so they compare only between sites with like neighbours, and to about 0.03 electron. In our tests such counts followed large changes of a gradient, but not always those of about 10%.", "Where the asymmetry is near 1, Vzz's sign and axis say little.", "The remaining notes are on the crystal's structure and ground state.", "Another structure of this formula, a measured one (COD 1571264) in space group Ibam, made of separate C₅H₆O₂N₂ molecules, lies 67 meV per atom below the crystal."]}, "run_times": {"this_property": ["r²SCAN+rVV10 single point with electric field gradients (60 atoms, 72 k-points): 37 s on 16 vCPUs (Intel Xeon).", "r²SCAN+rVV10 single point (60 atoms, 72 k-points): 51 s on 16 vCPUs (Intel Xeon).", "Together these used 23 vCPU-minutes."]}}